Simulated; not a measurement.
{"formula": "La2H4S", "space_group": "R-3m", "property": "relaxed structure and formation energy", "method": {"name": "r²SCAN", "program": "dft", "known_error": "On compounds other than oxides and halides in our tests, it missed measured formation enthalpies by 0.06 eV per atom and volumes by 1.6% on average. Its competing phases and elements may have used any of our builds. Put on one zero, their energies agreed within 0.13 meV per atom in nine of ten, but about one magnetic run in fifty ended in another state."}, "notes": ["A learned potential took the relaxation's first steps, and DFT finished it. No distortion of lower symmetry was looked for, except any that an order of spins or orbitals brings, so the crystal may be unstable against one.", "The hull is built from a list of measured and predicted phases of these elements, in the same method. Most of those were relaxed by a learned potential and then loosely by DFT, which in a few left the potential's cell as it was.", "The formation energy leaves out zero-point energy, which matters with so much hydrogen.", "A label such as H1 counts that element's sites, in the structure's order.", "The formation energy is relative to double hcp La, H₂ molecules and orthorhombic S₈.", "Our list of phases has no other structure of this formula, so none was compared.", "The gap in r²SCAN is typically 20 to 30% too narrow, by our tests."], "structure": {"cell": {"a": 4.017, "c": 22.106}, "sites": [["La", "6c", 0, 0, 0.2457], ["H", "6c", 0, 0, 0.1359], ["H", "6c", 0, 0, 0.431], ["S", "3a", 0, 0, 0]], "relaxed_in": "r²SCAN", "before_relaxation": {"source": "a calculated one from the Alexandria database", "space_group": "R-3m", "cell": {"a": 4.007, "c": 21.947}, "sites": [["La", "6c", 0, 0, 0.2459], ["H", "6c", 0, 0, 0.1353], ["H", "6c", 0, 0, 0.4312], ["S", "3a", 0, 0, 0]]}}, "values": {"formation_energy_eV_per_atom": -1.203, "energy_above_hull_meV_per_atom": 0, "cohesive_energy_eV_per_atom": 4.08, "band_gap_eV": 2.43, "gap_is_direct": true, "least_direct_gap_eV": 2.43, "density_g_per_cm3": 5.06, "volume_Å3_per_atom": 14.71, "magnetic_order": "none", "dimensions_of_bonding": 3, "is_polar": false, "nearest_neighbours_Å": {"La–H": 2.33, "H–S": 3.0}, "neighbours": {"La": "7 H (3 at 2.33, 1 at 2.43 and 3 at 2.55 Å) and 3 S at 3.02 Å", "H1": "4 La (1 at 2.43 and 3 at 2.55 Å)", "H2": "3 La at 2.33 Å", "S": "2 H at 3.00 Å and 6 La at 3.02 Å"}, "lowest_mixture_of_other_formulas": [{"formula": "LaH3", "space_group": "P6_3cm", "share_of_atoms": 0.571, "formation_energy_eV_per_atom": -0.683, "structure_is_by_analogy": true}, {"formula": "LaHS", "space_group": "P6_3/mmc", "share_of_atoms": 0.429, "formation_energy_eV_per_atom": -1.85, "structure_is_by_analogy": true}], "energy_above_that_mixture_meV_per_atom": -20}, "notes_on_the_results": {"notes": ["Through its 7 H and 3 S, La shares faces with 6 La, edges with 6 La, and corners with 3 La.", "The relaxed crystal is itself among the listed phases, one from Alexandria.", "No moments survive from a start with parallel spins.", "The band gap is direct, at Γ."]}, "run_times": {"relaxation_and_ground_state": ["The learned potential PET-MAD, first guess at the structure, which DFT may not use (7 atoms): 11 s on 4 vCPUs (Intel Xeon).", "r²SCAN single point, 2 runs (7 atoms): 4 s (100 k-points, spin-polarised) and 4 s (400 k-points) on 4 vCPUs (AMD EPYC).", "r²SCAN relaxation (7 atoms, 100 k-points, 6 steps): 9 s on 4 vCPUs (Intel Xeon).", "r²SCAN single point with band energies, 2 runs (7 atoms, 100 k-points): 5 s (bands at 11 k-points) and 8 s (bands at 68 k-points) on 4 vCPUs (Intel Xeon).", "Together these used 2.7 vCPU-minutes."]}}